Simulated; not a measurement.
{"formula": "Y4RuCu2In", "space_group": "R-3m", "property": "electric field gradients and quadrupole couplings", "method": {"name": "r²SCAN", "program": "dft", "known_error": "In our tests on 74 crystals, 83 quadrupole couplings of various elements lay typically 10% from the measured ones, and within 25% four times in five, though small ones can be far off."}, "notes": ["The gradients are for atoms at rest. Vzz is the tensor's principal value of largest size. A coupling is the size of eQVzz/h, for the isotope's tabulated quadrupole moment Q (Stone, IAEA, INDC(NDS)-0833, 2021). A site's number counts its element's sites in the structure's order.", "Spin–orbit coupling is left out, which can move the gradients at and beside In. In our tests it moved some heavy elements' by next to nothing, and Bi's in Bi₂Se₃ by over half."], "caution": "Some of these results are doubtful; see the notes after them.", "structure": {"cell": {"a": 4.993, "c": 24.434}, "sites": [["Y", "6c", 0, 0, 0.1155], ["Y", "6c", 0, 0, 0.3678], ["Ru", "3a", 0, 0, 0], ["Cu", "6c", 0, 0, 0.2439], ["In", "3b", 0, 0, 0.5]], "relaxed_in": "r²SCAN", "starting_structure": "a calculated one from the Alexandria database"}, "values": {"sites": {"Y1": {"Vzz_1e21_V_per_m2": -1.02, "asymmetry": 0.0}, "Y2": {"Vzz_1e21_V_per_m2": -0.23, "asymmetry": 0.0}, "Ru": {"Vzz_1e21_V_per_m2": 4.54, "asymmetry": 0.0, "isotope": "101Ru", "quadrupole_coupling_size_MHz": 50.5, "highest_NQR_line_MHz": 15.2}, "Cu": {"Vzz_1e21_V_per_m2": -0.63, "asymmetry": 0.0, "Vzz_axis": "along c (towards a neighbouring Y)", "isotope": "63Cu", "quadrupole_coupling_size_MHz": 3.36, "highest_NQR_line_MHz": 1.68}, "In": {"Vzz_1e21_V_per_m2": -5.94, "asymmetry": 0.0, "isotope": "115In", "quadrupole_coupling_size_MHz": 111, "highest_NQR_line_MHz": 18.5}}}, "ground_state": {"method": "r²SCAN", "program": "dft", "energy_above_hull_meV_per_atom": 27, "magnetic_order": "none"}, "notes_on_the_results": {"notes": ["By Löwdin's projections, Cu's d orbitals hold 9.73 electrons, and dxy + dx²−y² − (dxz + dyz)/2 − dz² is 0.00, with z along the axis of Vzz. These counts move charge from anions to cations, so they compare only between sites with like neighbours, and to about 0.03 electron. A positive imbalance makes Vzz more positive, but uneven p orbitals, which aren't counted, often outweigh it.", "At Y1, Y2, Ru and In, a coarser mesh of k-points may change the gradient by up to a quarter, or by 0.04 × 10²¹ V/m² where it is small."]}, "run_times": {"this_property": ["r²SCAN single point with electric field gradients, 2 runs (8 atoms): 11 s (1,323 k-points) and 21 s (2,704 k-points) on 16 vCPUs (AMD EPYC).", "r²SCAN single point (8 atoms, 500 k-points): 21 s on 4 vCPUs (AMD EPYC).", "Together these used 9.9 vCPU-minutes."]}}